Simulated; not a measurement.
{"formula": "Y7ScO12", "space_group": "C2/c", "property": "lattice thermal conductivity", "of": {"temperature_K": 600}, "method": {"name": "the phonons' Boltzmann equation with three-phonon, four-phonon and isotope scattering, and wave-like tunnelling between branches, on forces from r²SCAN", "program": "The DFT code, phono3py 4.13 and FourPhonon 1.3, with our own scripts for the force constants", "known_error": "In our test of r²SCAN near 300 K on 44 crystals that are bonded in three dimensions, it lay typically 13% above single crystals' measured values and 50% above polycrystals', and one in ten was off by a factor of 2."}, "notes": ["The conductivity is the ordered model's. Scattering by disorder is left out, so the disordered alloy's may be several times lower, above all where it mixes unlike masses.", "The conductivity is a mean over directions, for the perfect lattice as it is at 0 K, whether or not that survives to this temperature.", "The force constants were fitted to the forces in 70 randomly displaced supercells, with Born charges found by perturbation theory with r²SCAN.", "The strongest bonds set the cubic forces' share, which says little of a loosely held atom.", "The carriers' medians are weighted by the heat that each mode carries, and that of the free path needn't be the product of the other two. These medians follow whichever modes still carry the heat, so more scattering can raise them.", "Branches are counted from the lowest at each wavevector.", "The phonons' mesh has 150 wavevectors, and a listed mode's share of the heat is that of all its equivalent wavevectors together. The modes nearest Γ also stand for the longer waves that the mesh misses, so their shares, and those of the lowest frequencies, depend on the mesh.", "Tunnelling between branches is in the conductivity, and is left out of the shares of the heat and of the medians. Tunnelling isn't calculated again for any figure in grains, with one isotope or without four-phonon scattering.", "The grains' walls are taken to scatter every phonon.", "Wavevectors q are in the reciprocal axes of the conventional cell.", "The remaining notes are on the crystal's structure and ground state.", "The gap in r²SCAN is typically 20 to 30% too narrow, by our tests."], "values": {"conductivity_W_per_m_K": 4.9, "conductivity_by_axis_W_per_m_K": {"a": 4.8, "b": 4.8, "c": 4.9}, "principal_conductivities_W_per_m_K": [4.8, 4.8, 5.1], "isotopically_pure_conductivity_W_per_m_K": 4.9, "conductivity_in_100_nm_grains_W_per_m_K": 3.5, "lattice_thermal_diffusivity_mm2_per_s": 1.8, "isochoric_heat_capacity_MJ_per_m3_K": 2.69, "heat_carriers": {"median_free_path_nm": 43, "median_speed_km_per_s": 3.4, "median_lifetime_ps": 8.7, "percent_of_heat_capacity_that_carries_half_the_heat": 0.46}, "frequency_below_which_heat_is_carried_cm-1": {"50%": 68, "90%": 141}, "percent_of_heat_by_frequency_cm-1": {"0 to 40": 21, "40 to 60": 23, "60 to 80": 24, "80 to 100": 12, "100 to 120": 7, "120 to 140": 3, "140 to 160": 3, "160 to 180": 2, "180 to 200": 1, "over 200": 5}, "percent_of_heat_by_branch": {"1": 27, "2": 25, "3": 25, "4": 4, "5": 2, "6": 2, "7 to 120": 16}, "modes_that_carry_the_most_heat": [{"branch": 3, "at": "q = (0, 1/5, 0)", "equivalent_wavevectors": 2, "frequency_cm-1": 43, "speed_km_per_s": 6.8, "lifetime_ps": 24, "percent_of_heat": 3.6}, {"branch": 3, "at": "q = (1/3, 0, −1/5)", "equivalent_wavevectors": 2, "frequency_cm-1": 53, "speed_km_per_s": 6.8, "lifetime_ps": 15, "percent_of_heat": 3.0}, {"branch": 3, "at": "q = (1/3, 1/5, −1/5)", "equivalent_wavevectors": 4, "frequency_cm-1": 70, "speed_km_per_s": 6.8, "lifetime_ps": 8.7, "percent_of_heat": 2.8}, {"branch": 3, "at": "q = (0, 0, 1/5)", "equivalent_wavevectors": 2, "frequency_cm-1": 62, "speed_km_per_s": 6.7, "lifetime_ps": 11, "percent_of_heat": 2.6}, {"branch": 1, "at": "q = (1/3, 0, −1/5)", "equivalent_wavevectors": 2, "frequency_cm-1": 26, "speed_km_per_s": 3.5, "lifetime_ps": 49, "percent_of_heat": 2.5}, {"branch": 3, "at": "q = (0, 1/5, 1/5)", "equivalent_wavevectors": 4, "frequency_cm-1": 77, "speed_km_per_s": 6.7, "lifetime_ps": 6.9, "percent_of_heat": 2.5}, {"branch": 1, "at": "q = (0, 0, 1/5)", "equivalent_wavevectors": 2, "frequency_cm-1": 31, "speed_km_per_s": 3.4, "lifetime_ps": 38, "percent_of_heat": 2.2}, {"branch": 3, "at": "q = (1/3, 0, 0)", "equivalent_wavevectors": 2, "frequency_cm-1": 72, "speed_km_per_s": 6.6, "lifetime_ps": 11, "percent_of_heat": 2.2}], "heat_capacity_weighted_anharmonic_linewidth_percent_of_frequency": 3.5, "cubic_forces_at_classical_thermal_displacements_percent_of_harmonic": 20, "four_phonon_percent_of_heat_carrying_phonons_scattering": 4, "tunnelling_percent_of_conductivity": 18}, "structure": {"cell": {"a": 14.833, "b": 10.518, "c": 10.51, "beta": 134.84}, "sites": [["Y", "4a", 0, 0, 0], ["Y", "4e", 0, 0.2203, 0.25], ["Y", "4e", 0, 0.7117, 0.25], ["Y", "8f", 0.216, 0.2514, 0.7176], ["Y", "8f", 0.2461, 0.4981, 0.5302], ["Sc", "4b", 0, 0.5, 0], ["O", "8f", 0.0903, 0.3738, 0.4571], ["O", "8f", 0.1003, 0.1314, 0.7436], ["O", "8f", 0.1262, 0.364, 0.0338], ["O", "8f", 0.1314, 0.1403, 0.2296], ["O", "8f", 0.1356, 0.41, 0.7628], ["O", "8f", 0.1408, 0.1008, 0.5104]], "relaxed_in": "r²SCAN", "starting_structure": "an ordered model of a disordered alloy, made by putting other elements into a structure from the Materials Project or the Crystallography Open Database and relaxing it with the learned potential PET-OMat"}, "ground_state": {"method": "r²SCAN", "program": "dft", "energy_above_hull_meV_per_atom": 14, "magnetic_order": "none"}, "notes_on_the_results": {"notes": ["The direction of the lowest principal value lies 8° from a.", "The conductivity would be 4% higher without four-phonon scattering, and unchanged in the relaxation-time approximation.", "Our own correction for the longest sound waves, which phono3py's mesh samples poorly, gives 15% of the conductivity.", "A separate calculation of its harmonic spectrum, by frozen waves, found no imaginary mode at its own wavevectors."]}, "run_times": {"this_property": ["Drawing of randomly displaced supercells: 6 s on 4 vCPUs (AMD EPYC).", "r²SCAN single point, 74 runs: from 14 s (200 atoms, 1 k-point) to 69 s (200 atoms, 4 k-points) on 16 vCPUs (AMD EPYC), summing to 36 min.", "r²SCAN DFPT permittivity and Born charges with their ground state (40 atoms, 24 k-points, further k-points of its own for the field's response): 36 s on 16 vCPUs (AMD EPYC).", "phono3py and FourPhonon, phonon Boltzmann transport with three-phonon scattering and randomly sampled four-phonon processes, after a fit of force constants to given forces (40 atoms, 150 three-phonon q-points): 16 min on 16 vCPUs (Intel Xeon).", "Together these used 14 vCPU-hours."]}}